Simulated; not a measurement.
{"formula": "Y3ScO6", "space_group": "Cmc2_1", "property": "point defect", "of": {"defect": "Cl on O's site", "site": ["O", "8b", 0.1608, 0.0147, 0.2743]}, "method": {"name": "r²SCAN supercell at one k-point, searched from several starting structures in PBEsol, corrected for its size, and set against HSE06's band edges", "program": "VASP 6.6.1, with our DFT code for the band edges and the permittivity, and pydefect 0.10.1 for the correction"}, "notes": ["The remaining notes are on the crystal's structure and ground state.", "The gap in r²SCAN is typically 20 to 30% too narrow, by our tests."], "caution": "Some of these results are doubtful; see the notes after them.", "values": {"host_band_gap_eV": 5.39, "stable_charges": [1, 0], "further_charges_may_be_stable": true, "transition_levels": [{"charges": "+1/0", "above_valence_band_eV": 4.61, "below_conduction_band_eV": 0.78, "kind": "electron localised at the defect"}], "formation_energy_with_fermi_level_at_valence_band_top_eV": {"+1": -2.54, "0": 2.08}, "formation_energy_with_fermi_level_in_mid_gap_eV": 0.16, "growth_for_these_energies": {"favours_the_defect": "most", "chemical_potentials_from_elements_at_0_K_eV": {"Cl": -3.86, "O": -6.43}, "in_equilibrium_with": ["the phases into which the crystal would decompose, in its place", "elemental Sc", "solid Sc₂O₃ from the Materials Project", "solid Y₂O₃ from the Materials Project", "solid YOCl from the Materials Project"]}, "unpaired_electrons": {"+1": 0, "0": 1}, "capture_of_a_carrier": {"charge_before": 0, "captures": "hole", "zero_phonon_line_eV": 4.61, "relaxation_energy_eV": 0.98, "mean_phonon_energy_meV": 61, "huang_rhys_factor": 16.1, "classical_barrier_to_nonradiative_capture_eV": 3.37, "emission_peak_if_radiative_eV": 3.63, "emission_width_at_300_K_eV": 0.63}}, "structure": {"cell": {"a": 8.909, "b": 10.938, "c": 5.533}, "sites": [["Y", "4a", 0, 0.1028, 0], ["Y", "8b", 0.1998, 0.3874, 0.053], ["Sc", "4a", 0, 0.3388, 0.57], ["O", "4a", 0, 0.2775, 0.2254], ["O", "4a", 0, 0.4825, 0.8346], ["O", "8b", 0.1557, 0.2477, 0.7494], ["O", "8b", 0.1608, 0.0147, 0.2743]], "relaxed_in": "r²SCAN", "starting_structure": "a calculated one from the Alexandria database"}, "ground_state": {"method": "r²SCAN", "program": "our DFT code", "energy_above_hull_meV_per_atom": 66, "magnetic_order": "none"}, "notes_on_the_results": {"notes": ["Charges from +1 to −1 were calculated, in a supercell of 80 atoms whose images lie 10.5 Å apart. There, at one mean-value k-point, away from Γ, VASP relaxed twelve defect structures with PBEsol, and then, with r²SCAN, the best at each charge that the defect held. A relaxation stops, often at its first step in the second functional, once it is predicted to gain under 4 meV more in the first or 8 meV in the second, and that gain is counted. One that runs out of steps may have up to 50 meV left. The size correction (after Kumagai and Oba) uses a static permittivity of 14.4 to 17.9 by axis. Of three sites it is on the one that is lowest at a charge of +1, by 0.11 and 0.34 eV in PBEsol. Its other charges were started only there, and on another site its levels may differ. Of the four sites that O has, only three were calculated.", "Aligned by the mean electrostatic potential, HSE06's valence-band top lies 0.73 eV below r²SCAN's, and its conduction-band bottom 0.36 eV above r²SCAN's, whose gap is 4.30 eV with the supercell's settings. Unless it is said below, a deep level stays put while those edges move, so its depth changes by that edge's shift.", "At the level (+1/0) the electron is localised on a single Sc (one with 5 O neighbours). Its energy is taken from the orbital that it fills, in the distorted cell with that orbital empty, since r²SCAN would spread it out, and moves with the conduction-band bottom from r²SCAN to HSE06. It isn't known whether the defect can turn negative, since no starting structure put a second electron into the first one's distortion.", "At a charge of +1, it has 4 Y at 2.52 to 2.71 Å and 5 O at 2.82 to 3.06 Å, where O had 4 Y at 2.23 to 2.30 Å and 4 O at 2.79 to 3.04 Å, and lies 0.3 Å off the site. At a charge of 0 the defect has the localised electron. 58% of its orbital is on one Sc, with 10% on one Y nearby. The Sc's 5 bonds to O, of 1.99 to 2.28 Å, change by between −0.01 and +0.13 Å.", "These energies put the crystal 61 meV per atom above its competing phases of other formulas, so it is taken as level with them, which narrows the chemical potentials' range or fixes them.", "At a charge of 0 the defect can capture a hole from the valence-band top, which frees 4.61 eV. The atoms then move, by 2.1 amu^½ Å in mass-weighted distance, and give 0.98 eV to phonons, so the emission peaks at 3.63 eV. Of that relaxation, 0.32 eV is the correction for the cell's size, mostly for the ions' polarisation beyond it. The motion and its forces are only those within the cell. By the forces that set off that motion, the phonons' mean energy is 61 meV, and so the Huang–Rhys factor is 16. That makes the band 0.57 eV wide at half its height in the cold, and 0.63 eV at 300 K. The two states' parabolas cross 3.4 eV up, which is the classical barrier to capture without light. Any error in HSE06's gap passes into these energies. Stiff modes rule the phonons' mean energy, so the Huang–Rhys factor is a lower bound. The hole is taken from its band's edge, though by this method it first traps itself in this crystal, by 0.55 eV, which would lower the zero-phonon line by as much. In our tests in GaN, this method's emission peaks were 0.15 to 0.9 eV too low.", "At a charge of −1 the extra electrons spread widely from each of the search's usual starting structures that settled in PBEsol, whose conduction band lies too low. So four distorted starting structures were relaxed again at a k-point where that band lies 0.10 eV higher. None gave a settled structure with those electrons localised in the gap. A DX centre isn't ruled out.", "By this method an electron also traps itself in the perfect crystal, by 0.38 eV, so no more than the rest of its depth binds it to the defect.", "Cl₂ and O₂ are taken as no richer than at 1000 K and 1 bar, and all else is at 0 K. With the Fermi level less than 2.54 eV above the valence-band top its energy is below zero, so it would form until it had pushed the Fermi level back. No growth is in equilibrium with so unstable a crystal. Its own atoms' chemical potentials are on average 0.06 eV higher than those that are used, and one element's may be many times that, which would shift the formation energies, but not the levels. The supercell's shape and volume were held, and the strain around this Cl reaches its images, so the formation energies may be too high or too low.", "Only the nearest neighbours are listed, so longer bonds may be left out. HSE06 often makes so wide a gap too narrow, by a few tenths of an eV or, in the widest, by over 2 eV, so levels may lie further from one edge or both than is given, and one just inside the true gap may be missed. The edges' error also passes into the formation energies of charged states, and of those with a shallow or localised carrier.", "The remaining notes are on the crystal's structure and ground state.", "The crystal lies 66 meV per atom above another structure of this formula, one built by analogy with a form of Ho₃ScO₆, in space group R-3."], "on_the_method": {"known_error": "Twenty donors' levels were 0.15 eV from measured ones on average, but the seven deeper than 0.1 eV were 0.4 off and the worst 1.4; formation energies were 0.5 eV off for Schottky and Frenkel pairs, nearly all in halides, and a like calculation of neutral oxygen vacancies was 0.8 eV off."}}, "run_times": {"this_property": ["Our DFT code, r²SCAN single point (20 atoms, 36 k-points): 12 s on 4 vCPUs (AMD EPYC).", "Our DFT code, HSE06 single point with band energies (20 atoms, 36 k-points, bands at 3 k-points): 87 s on 16 vCPUs (AMD EPYC).", "Our DFT code, r²SCAN single point with band energies (20 atoms, 64 k-points, bands at 4 k-points): 14 s on 4 vCPUs (AMD EPYC).", "Our DFT code, r²SCAN DFPT Γ-point phonons, permittivity and Born charges with their ground state (20 atoms, 36 k-points, further k-points of its own for the field's response): 52 s on 16 vCPUs (AMD EPYC).", "pydefect, finite-size charge corrections, 19 runs: 2 to 4 s each on 4 vCPUs, summing to 49 s.", "Its runs, timed or not, include those on the perfect crystal, and any on an element, but not those behind its hull of competing phases."]}}